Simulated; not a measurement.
{"formula": "S", "space_group": "P3_221", "property": "Seebeck coefficient against doping and temperature", "of": {"carriers": "holes"}, "method": {"name": "Boltzmann equation at a constant relaxation time, on HSE06's bands with spin–orbit coupling, as our own script fitted them to its levels and r²SCAN's", "program": "The DFT code and BoltzTraP2 26.3.1", "known_error": "In our only tests with gaps over 1 eV in r²SCAN, on three oxides and TiCoSb, whose gaps reach 2.2 eV, it fell short of all 14 measured coefficients, typically by a third."}, "notes": ["BoltzTraP2 interpolated the bands from 204 k-points that symmetry leaves distinct, and misses further points near the edges by about 2 meV.", "Each mass is that of one parabolic band with as many holes and the same conductivity or Seebeck coefficient.", "The values without an axis are for grains of all orientations side by side.", "While one sign of carrier conducts, the coefficient depends on how the relaxation time changes with energy, and not on its length. The second set of values has scattering in proportion to the density of states, which in doped crystals missed measurements by more, nearly always falling short, and sometimes had the wrong sign.", "The highest power factor is sought among the dopings of 10¹⁷ to 10²¹ per cm³ that give the coefficient the carriers' own sign, and leave the Fermi level within 0.5 eV of the gap.", "Doping only moves the Fermi level in the static crystal's bands, which is crude at 10²¹ per cm³. Phonon drag and polarons are left out, and whether the crystal can be so doped or so heated isn't calculated.", "The remaining notes are on the crystal's structure and ground state.", "Another structure of this formula, a measured one (COD 9011362) in space group Fddd, made of separate S₈ molecules, lies 22 meV per atom below the crystal.", "The gap in r²SCAN+rVV10 is typically 20 to 30% too narrow, by our tests."], "structure": {"cell": {"a": 7.526, "c": 4.368}, "sites": [["S", "3a", 0.1132, 0, "2/3"], ["S", "6c", 0.234, 0.6888, 0.0953]], "relaxed_in": "r²SCAN+rVV10", "starting_structure": "a calculated one from the Materials Project"}, "values": {"net_doping_per_cm3": [1e+18, 1e+19, 1e+20, 1e+21], "seebeck_coefficient_microvolt_per_K": {"300 K": [596, 400, 222, 94], "600 K": [714, 516, 321, 142], "900 K": [764, 565, 368, 178]}, "seebeck_coefficient_with_scattering_by_density_of_states_microvolt_per_K": {"300 K": [498, 302, 125, 26], "600 K": [624, 426, 235, 95], "900 K": [700, 502, 307, 140]}, "seebeck_coefficient_by_axis_microvolt_per_K": {"a": {"300 K": [580, 384, 204, 75], "600 K": [687, 489, 294, 112], "900 K": [731, 533, 335, 142]}, "c": {"300 K": [605, 409, 231, 102], "600 K": [726, 528, 333, 153], "900 K": [776, 577, 380, 188]}}, "conductivity_over_relaxation_time_1e18_per_ohm_m_s": {"300 K": [0.018, 0.18, 1.7, 14], "600 K": [0.014, 0.14, 1.4, 12], "900 K": [0.011, 0.11, 1.1, 9.8]}, "conductivity_over_relaxation_time_by_axis_1e18_per_ohm_m_s": {"a": {"300 K": [0.01, 0.099, 0.93, 6.3], "600 K": [0.0064, 0.064, 0.62, 4.6], "900 K": [0.0045, 0.045, 0.44, 3.5]}, "c": {"300 K": [0.034, 0.34, 3.4, 30], "600 K": [0.029, 0.29, 2.9, 26], "900 K": [0.025, 0.25, 2.4, 22]}}, "fermi_level_below_the_valence_band_top_eV": {"300 K": [-0.11, -0.05, 0.02, 0.13], "600 K": [-0.29, -0.17, -0.05, 0.1], "900 K": [-0.5, -0.32, -0.14, 0.06]}, "conductivity_mass_in_electron_masses": {"300 K": [1.6, 1.6, 1.6, 2.0], "600 K": [2.0, 2.0, 2.1, 2.4], "900 K": [2.5, 2.5, 2.6, 2.9]}, "seebeck_mass_in_electron_masses": {"300 K": [2.2, 2.2, 2.5, 3.4], "600 K": [2.8, 2.8, 2.8, 2.8], "900 K": [2.7, 2.7, 2.7, 2.6]}, "highest_power_factor_over_relaxation_time_1e10_W_per_m_K2_s": {"300 K": 13, "600 K": 24, "900 K": 31}, "doping_at_that_power_factor_per_cm3": {"300 K": 7e+20, "600 K": 7e+20, "900 K": 1e+21}, "seebeck_coefficient_at_that_power_factor_microvolt_per_K": {"300 K": 115, "600 K": 171, "900 K": 180}, "gap_of_these_bands_eV": 2.91}, "ground_state": {"method": "r²SCAN+rVV10", "program": "dft", "energy_above_hull_meV_per_atom": 22, "magnetic_order": "none"}, "notes_on_the_results": {"notes": ["The bands are r²SCAN's, corrected by a fit to HSE06's own levels at 55 k-points. Near the edges the fit misses a point that is left out of it by about 4 meV, on average.", "The bands have a gap of 2.91 eV, against a gap of 2.12 eV in r²SCAN with spin–orbit coupling.", "Within 0.3 eV of their top, the valence bands have maxima at a point near k = (0, 0, 0.33) (2 valleys, in one spin–orbit branch), at a point near k = (0, 0, 0.33) (2 valleys, in one spin–orbit branch, 0.06 eV lower), at H (2 valleys, 0.13 eV lower) and at A (one valley, 0.28 eV lower). Here k is in the reciprocal axes of the conventional cell. Valleys with a barrier of under 15 meV between them count as one. Where the coupling parts the spins, a valley that is named for a point may lie beside it."]}, "run_times": {"this_property": ["r²SCAN single point, 2 runs (9 atoms): 9 s (45 k-points) and 10 s (243 k-points) on 4 vCPUs (Intel Xeon).", "r²SCAN single point with band energies, 3 runs (9 atoms, 45 k-points): from 10 s (bands at 18 k-points) to 13 s (bands at 51 k-points) on 4 vCPUs (Intel Xeon), summing to 34 s.", "r²SCAN+SOC single point with band energies, 3 runs (9 atoms, 45 k-points): from 20 s (bands at 31 k-points) to 54 s (bands at 125 k-points) on 16 vCPUs (Intel Xeon), summing to 97 s.", "r²SCAN+SOC single point with band energies (9 atoms, 45 k-points, bands at 10 k-points): 24 s on 4 vCPUs (Intel Xeon).", "Gaussian-process model of a hybrid's correction to the bands, 3 runs: 2 s each on 4 vCPUs (AMD EPYC), summing to 6 s.", "HSE06+SOC single point with band energies, 2 runs (9 atoms, 36 k-points, light settings): 3.8 min (bands at 25 k-points) and 5.7 min (bands at 20 k-points) on 16 vCPUs (Intel Xeon).", "BoltzTraP2, band interpolation and Boltzmann transport (9 atoms, 24 bands, 204 irreducible k-points): 5 s on 4 vCPUs (AMD EPYC).", "BoltzTraP2, band interpolation and search for valleys (9 atoms, 24 bands, 204 irreducible k-points): 2 s on 4 vCPUs (AMD EPYC).", "Together these used 3.1 vCPU-hours."]}}